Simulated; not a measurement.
{"formula": "Ca2YZn", "space_group": "P4mm", "property": "electric field gradients and quadrupole couplings", "method": {"name": "r²SCAN", "program": "dft", "known_error": "These runs use the DFT code's usual PAW data, as the ground state did."}, "notes": ["The gradients are for atoms at rest. Vzz is the tensor's principal value of largest size. A coupling is the size of eQVzz/h, for the isotope's tabulated quadrupole moment Q (Stone, IAEA, INDC(NDS)-0833, 2021). A site's number counts its element's sites in the structure's order.", "The gradients are those of the magnetic state, whose order, uneven filling of the orbitals or slight distortion can give a site a gradient or an asymmetry that the structure's symmetry forbids. Where it makes a site's atoms differ, the largest is given. An NQR line leaves out the hyperfine field of that order, which would split it."], "caution": "Some of these results are doubtful; see the notes after them.", "values": {"sites": {"Ca1": {"Vzz_1e21_V_per_m2": -0.78, "asymmetry": 0.0, "isotope": "43Ca", "quadrupole_coupling_size_MHz": 0.773, "highest_NQR_line_MHz": 0.166}, "Ca2": {"Vzz_1e21_V_per_m2": -1.05, "asymmetry": 0.0, "isotope": "43Ca", "quadrupole_coupling_size_MHz": 1.04, "highest_NQR_line_MHz": 0.223}, "Y": {"Vzz_1e21_V_per_m2": 2.96, "asymmetry": 0.0}, "Zn": {"Vzz_1e21_V_per_m2": 0.82, "asymmetry": 0.0, "Vzz_axis": "along c", "isotope": "67Zn", "quadrupole_coupling_size_MHz": 2.43, "highest_NQR_line_MHz": 0.728}}}, "structure": {"cell": {"a": 3.658, "c": 9.47}, "sites": [["Ca", "1a", 0, 0, 0], ["Ca", "1b", 0.5, 0.5, 0.3329], ["Y", "1a", 0, 0, 0.6337], ["Zn", "1b", 0.5, 0.5, 0.799]], "relaxed_in": "r²SCAN", "starting_structure": "a calculated one from the Alexandria database"}, "ground_state": {"method": "r²SCAN", "program": "dft", "energy_above_hull_meV_per_atom": null, "magnetic_order": "ferromagnetic"}, "notes_on_the_results": {"notes": ["At Ca1, Ca2 and Y, a coarser mesh of k-points may change the gradient by up to a quarter, or by 0.04 × 10²¹ V/m² where it is small.", "The remaining notes are on the crystal's structure and ground state.", "DFT often gives a metal weak moments that the real one lacks, so this one's may not be real.", "We don't give the energy above the hull, which is in doubt."]}, "run_times": {"this_property": ["r²SCAN single point with electric field gradients (4 atoms, 7,744 k-points, spin-polarised): 3.2 min on 16 vCPUs (Intel Xeon).", "r²SCAN single point with electric field gradients on a coarser k-mesh as a check (4 atoms, 2,904 k-points, spin-polarised): 6.4 min on 4 vCPUs (Intel Xeon).", "Together these used 77 vCPU-minutes."]}}